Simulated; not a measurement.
{"formula": "C10H9F3N2O", "space_group": "P2_1", "property": "band gap", "method": {"name": "HSE06, without phonons or spin–orbit coupling, but for the values that name the coupling", "program": "dft", "known_error": ""}, "notes": ["Coordinates of k are in the reciprocal axes of the conventional cell."], "values": {"band_gap_eV": 3.86, "gap_type": "indirect, but nearly direct", "valence_top_at": "Γ", "conduction_bottom_at": "zone-boundary point k = (0, 0, 0.5)", "least_direct_gap_eV": 3.87, "least_direct_gap_at": "zone-boundary point k = (0, 0, 0.5)", "band_gap_with_spin_orbit_eV": 3.86}, "structure": {"cell": {"a": 9.002, "b": 5.303, "c": 10.361, "beta": 110.46}, "sites": [["C", "2a", 0.1515, 0, 0.0376], ["C", "2a", 0.1627, 0.9438, 0.9104], ["C", "2a", 0.1985, 0.6981, 0.4013], ["C", "2a", 0.2063, 0.7826, 0.6481], ["C", "2a", 0.2361, 0.2015, 0.1144], ["C", "2a", 0.2596, 0.088, 0.8584], ["C", "2a", 0.2749, 0.0184, 0.7284], ["C", "2a", 0.2978, 0.7739, 0.5487], ["C", "2a", 0.3308, 0.3489, 0.0627], ["C", "2a", 0.3436, 0.2924, 0.9364], ["H", "2a", 0.077, 0.8848, 0.0763], ["H", "2a", 0.0791, 0.8052, 0.5936], ["H", "2a", 0.0964, 0.7856, 0.8517], ["H", "2a", 0.2299, 0.2428, 0.2148], ["H", "2a", 0.2241, 0.6124, 0.7107], ["H", "2a", 0.3959, 0.5069, 0.1222], ["H", "2a", 0.4071, 0.4604, 0.6358], ["H", "2a", 0.4217, 0.4032, 0.8991], ["H", "2a", 0.4372, 0.0698, 0.515], ["O", "2a", 0.4325, 0.6173, 0.5952], ["N", "2a", 0.3433, 0.0339, 0.5458], ["N", "2a", 0.3509, 0.1508, 0.6668], ["F", "2a", 0.0694, 0.844, 0.3471], ["F", "2a", 0.1482, 0.4582, 0.3956], ["F", "2a", 0.2852, 0.7155, 0.3191]], "relaxed_in": "r²SCAN+rVV10", "starting_structure": "a measured one from the Crystallography Open Database"}, "ground_state": {"method": "r²SCAN+rVV10", "program": "dft", "energy_above_hull_meV_per_atom": 319, "band_gap_eV": 3.04, "magnetic_order": "none"}, "notes_on_the_results": {"notes": ["Spin–orbit coupling doesn't change the gap in r²SCAN on this structure, and so is taken not to change HSE06's.", "The remaining notes are on the crystal's structure and ground state.", "Its volume ends 5% smaller than in the measured structure from which it began. The calculation leaves out thermal and zero-point expansion."]}, "run_times": {"this_property": ["HSE06 single point with band energies (50 atoms, 12 k-points, bands at 7 k-points): 79 s on 16 vCPUs (Intel Xeon).", "r²SCAN single point, 2 runs (50 atoms): 8 s (24 k-points) and 26 s (96 k-points) on 16 vCPUs.", "r²SCAN single point with band energies, 3 runs (50 atoms, 24 k-points): from 13 s (bands at 10 k-points) to 23 s (bands at 73 k-points) on 16 vCPUs, summing to 50 s.", "r²SCAN+SOC single point with band energies (50 atoms, 24 k-points, with a search for the band edges over many further k-points): 83 s on 16 vCPUs (AMD EPYC).", "Together these used 66 vCPU-minutes.", "Of these, the runs added for a study of the band edges with spin–orbit coupling (methods run: r²SCAN, r²SCAN+SOC) used 45 vCPU-minutes.", "A calculation may also rest on runs that weren't added for it."]}}